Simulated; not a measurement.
{"formula": "MgPd3In3", "space_group": "R-3m", "property": "plasma frequency and Fermi velocity", "method": {"name": "r²SCAN", "program": "The DFT code and BoltzTraP2 26.3.1", "known_error": "In our tests on 28 metals, its plasma frequencies missed the measured ones by 13% in the median and were mostly too high, most of all in the magnets Fe and FeSn, at 1.7 and 2.6 times the measured."}, "notes": ["BoltzTraP2 interpolated the bands from 1313 irreducible k-points. The sums over the Fermi surface are at 300 K, without spin–orbit coupling. The plasma frequency is Drude's, unscreened. All electrons are taken to have one mean free path λ, which isn't calculated. Correlations that make electrons heavier are left out."], "structure": {"cell": {"a": 9.116, "c": 5.548}, "sites": [["Mg", "3a", 0, 0, 0], ["Pd", "9d", 0.5, 0, 0.5], ["In", "9e", 0.5, 0, 0]], "relaxed_in": "r²SCAN", "starting_structure": "a calculated one from the Alexandria database"}, "values": {"plasma_frequency_eV": 7.08, "rms_fermi_velocity_1e5_m_per_s": 9.79, "resistivity_times_mean_free_path_1e-16_ohm_m2": 9.95, "lowest_plasma_frequency_eV": 6.99, "highest_plasma_frequency_eV": 7.25, "resistivity_times_mean_free_path_along_best_axis_1e-16_ohm_m2": 9.39, "resistivity_times_mean_free_path_along_worst_axis_1e-16_ohm_m2": 10.2}, "ground_state": {"method": "r²SCAN", "program": "dft", "energy_above_hull_meV_per_atom": 69, "magnetic_order": "none"}, "notes_on_the_results": {"notes": ["The plasma frequency is 6.99 eV in the ab plane and 7.25 along c, with a root mean square of 7.08. On their own k-mesh, these sums have 0.38 states per eV and atom at the Fermi level.", "The resistivity times λ is 10.2 × 10⁻¹⁶ Ω m² in the ab plane and 9.39 along c, with a harmonic mean of 9.95."]}, "run_times": {"this_property": ["r²SCAN single point with band energies, 2 runs (7 atoms, 7×7×7 k-mesh): 16 s (bands at 73 k-points) and 24 s (bands at 189 k-points) on 4 vCPUs (AMD EPYC).", "r²SCAN single point with band energies, 5 runs (7 atoms, 7×7×7 k-mesh): from 8 s (bands at 446 k-points) to 21 s (bands at 1,313 k-points) on 16 vCPUs (AMD EPYC), summing to 66 s.", "BoltzTraP2, band interpolation and Boltzmann transport, 4 runs (7 atoms, 3 bands): from 12 s (189 irreducible k-points) to 25 s (1,313 irreducible k-points) on 4 vCPUs (Intel Xeon), summing to 68 s.", "Together these used 25 vCPU-minutes."]}}